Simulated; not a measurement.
{"formula": "Zr2Al", "space_group": "P6_3/mmc", "property": "dilute substitutional solute", "of": {"solute": "Mg"}, "method": {"name": "r²SCAN supercell, relaxed in a fixed cell and corrected for its strain", "program": "dft", "known_error": "In pure non-magnetic metals, plain r²SCAN missed 22 measured heats of solution by 0.13 eV on average and up to 0.5, 32 changes of volume by 0.6 Å³ and up to 3.8, with transition metals' the worst, and 18 bindings with a vacancy by 0.07 eV and up to 0.2, and all three heats at saturation were 0.3 to 0.7 eV too high; no compound was checked."}, "notes": ["One atom of Mg took the place of one of Zr or Al in a supercell of 48 atoms that repeats every 9.8 Å, and the atoms were relaxed in the fixed cell. Each of three unlike sites was calculated.", "An element's sites are numbered in the order in which the structure lists them."], "caution": "The crystal's structure or ground state is in some doubt; see the notes after the results.", "values": {"replaces": "Zr", "site": ["Zr", "2a", 0, 0, 0], "heat_of_solution_from_its_element_eV": 0.24, "chemical_potential_of_the_replaced_atom_for_that_heat_from_its_element_eV": -0.03, "heat_of_solution_at_saturation_eV": 0.26, "change_of_volume_Å3_per_solute_atom": -2.1, "strongest_binding_with_a_neighbouring_vacancy_that_is_not_rare_at_that_chemical_potential_eV": 0.24, "that_vacancy_is_of": "Zr"}, "structure": {"cell": {"a": 4.899, "c": 5.937}, "sites": [["Zr", "2a", 0, 0, 0], ["Zr", "2c", "1/3", "2/3", 0.25], ["Al", "2d", "1/3", "2/3", 0.75]], "relaxed_in": "r²SCAN", "starting_structure": "a calculated one from the Materials Project"}, "ground_state": {"method": "r²SCAN", "program": "dft", "energy_above_hull_meV_per_atom": 11, "magnetic_order": "none"}, "notes_on_the_results": {"notes": ["Its heat of solution on Zr1 is 0.24 eV, counted from hcp Mg (space group P6_3/mmc). That is for the growth of the host that favours the solute most, with a chemical potential, counted from the element at 0 K, of −0.03 eV for Zr, in equilibrium with solid Zr₄Al₃ from the Materials Project and solid Zr₃Al from the Materials Project. The heat would be 0.49 eV on Al and 1.06 eV on Zr2, in the growth that favours each. At saturation the heat on Zr1 is 0.26 eV, with chemical potentials, counted from the elements at 0 K, of −0.02 eV for Mg and −0.03 eV for Zr, in equilibrium with solid Zr₄Al₃ from the Materials Project, solid Zr₃Al from the Materials Project and solid MgZr from OQMD. That heat depends on how stable solid MgZr really is, for which only a predicted structure was used. The higher the heat at saturation, the less dissolves.", "With the Mg on Zr1, relaxing moves the nearest atoms: 8 Zr by between 0.05 Å inwards and 0.06 Å outwards; 6 Al by 0.04 Å outwards. The Mg stays on the site, and as nearest neighbours has 8 Zr at 3.03 to 3.15 Å and 6 Al at 3.24 Å. By the cell's stress and the host's bulk modulus, each atom of Mg would shrink the crystal by 2.1 Å³, or 10% of a mean atom's volume. This state has no moments, and no run started with one on the solute.", "On Al the Mg would change the volume by +5.3 Å³, and has 11 Zr at 2.87 to 3.23 Å. On Zr2 it would change the volume by −0.3 Å³, and has 5 Al at 2.81 to 2.97 Å and 6 Zr at 3.18 Å.", "Its binding energy with a vacancy of Zr1 at 2.97 Å is 0.24 eV, so they attract. There the Mg, which is on Zr1, moves 0.11 Å towards the empty site. With other neighbours it is 0.17 eV for Al at 3.19 Å and 0.06 eV for Zr2 at 3.19 Å. Each is counted from the solute and the vacancy in cells of their own, with every cell corrected for its strain. A lone vacancy takes 2.03 eV on Al, 2.16 eV on Zr1 and 2.68 eV on Zr2, in the growth for which the heat of solution is given. A kind that takes over 0.3 eV more than the cheapest is rare, and its binding doesn't count.", "No site between the atoms was calculated. Each cell was relaxed again after the Mg, or a lone vacancy's neighbour, had been pushed 0.3 Å off its place, so that no symmetry could hold it. That gained no more than 0.02 eV. A lower form may still have been missed. Zero-point motion and the entropy of vibrations are left out.", "The remaining notes are on the crystal's structure and ground state.", "Learned potentials relaxed some other structures of this formula and put them higher, and DFT didn't calculate them, so one may still be lower."]}, "run_times": {"this_property": ["Choice of a supercell: 2 s on 16 vCPUs (Intel Xeon).", "r²SCAN single point, 3 runs (6 atoms, 1,440 k-points): 17 to 18 s each on 4 vCPUs, summing to 52 s.", "r²SCAN single point, 18 runs: from 25 s (48 atoms, 180 k-points) to 1.9 min (47 atoms, 180 k-points) on 16 vCPUs, summing to 18 min.", "r²SCAN relaxation in a fixed cell, 27 runs (3×3×3 k-mesh): from 12 s (48 atoms, 4 steps) to 2.1 min (47 atoms, 5 steps) on 16 vCPUs, summing to 21 min.", "Together these used 10 vCPU-hours.", "Its runs, timed or not, include those on the perfect crystal, but not any shared ones behind its elements' energies and its competing phases."]}}